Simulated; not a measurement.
{"formula": "CuS", "space_group": "P6_3/mmc", "property": "the optical frequencies, with the atoms that move in each", "method": {"name": "lattice dynamics at Γ, starting from the crystal as relaxed in LAK", "program": "VASP 6.6.1", "run_in": "LAK", "as_run": ["VASP calculated the vibrations at Γ from displacements in LAK, for the relaxed crystal."], "in_general": "The harmonic frequencies at the zone centre of the primitive cell are calculated in the ground state's own method and magnetic order, for a metal or an insulator. They leave out the longitudinal shift, anharmonicity and the rest of the zone, so they can't show that a crystal is stable. Against 15 or more crystals' measurements, r²SCAN's and HSE06's highest frequency was typically 2 or 3% off, more if soft. Our DFT code gives the force constants, or VASP the forces on displaced atoms, from which our own scripts take them. The scripts impose the crystal's symmetry and the acoustic sum rule, and find the modes."}, "notes": ["VASP calculated the vibrations at Γ from displacements in LAK, for the relaxed crystal."], "values": {"lowest_optical_vibration_at_Γ_in_cm⁻¹": 21, "highest_vibration_at_Γ_without_the_longitudinal_shift_in_cm⁻¹": 459}, "structure": {"cell": {"a": 3.846, "c": 16.699}, "sites": [["Cu", "2c", "1/3", "2/3", 0.25], ["Cu", "4f", "1/3", "2/3", 0.606], ["S", "2d", "1/3", "2/3", 0.75], ["S", "4e", 0, 0, 0.0627]], "relaxed_in": "LAK", "starting_structure": "a measured one from the Crystallography Open Database"}, "notes_on_the_results": {"notes": ["Optical vibrations at Γ in cm⁻¹, each with the element that has the largest share of its kinetic energy: 21 (×2, 68% Cu), 26 (×2, 70% Cu), 29 (×2, 69% Cu), 49 (100% Cu), 52 (93% Cu), 65 (×2, 81% Cu), 68 (×2, 82% Cu), 99 (79% Cu), 106 (91% Cu), 134 (100% Cu), 174 (60% S), 203 (79% S), 221 (×2, 69% S), 221 (×2, 69% S), 227 (90% S), 250 (99% S), 253 (×2, 82% S), 253 (×2, 82% S), 336 (×2, 68% S), 337 (×2, 68% S), 458 (100% S), 459 (100% S).", "Each element's frequency in cm⁻¹, if one of its atoms moved in every primitive cell, all in step, with the other atoms held, as a root mean square over sites and directions: Cu 137 and S 262. That leaves out the forces between an atom and its own copies, the nearest 3.8 Å away, so an atom that moved alone could be far faster. The root mean square of all the frequencies at Γ, with the three acoustic ones as zero, is 209 cm⁻¹."]}, "run_times": {"this_calculation": ["VASP, LAK forces in one displaced cell for Γ phonons, 12 runs (12 atoms, 507 k-points): 3.5 to 13 min each on 16 vCPUs, summing to 96 min."]}}